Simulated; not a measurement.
{"material": "amorphous Si₆₄B₃₀Ge₆ oxide", "nominal_atomic_percent": {"B": 10.53, "Ge": 2.11, "O": 64.91, "Si": 22.46}, "how_its_cells_were_made": "The learned potential PET-MAD-S 1.6 cooled 6 melts of about 98 atoms (starting temperature 4400 to 4500 K) at 120 K/ps, with its pressure corrected to DFT's, to 45% of their starting temperature, and then to 300 K in a few ps. VASP, in r²SCAN+rVV10 without spin, then relaxed each glass's atoms and volume at 0 K. Springs kept the hot anions from pairing. So fast a quench leaves more disorder than a real glass has, and the composition may really crystallise or unmix.", "cell": "Number 4 of 6. One cell's values scatter about the glass's.", "atoms_in_the_cell": {"B": 12, "Ge": 2, "O": 66, "Si": 22}, "structure": {"method": "A learned potential's quench, last relaxed in r²SCAN+rVV10 by our DFT code.", "cubic_cell_side_angstrom": 11.498, "positions_angstrom": {"B": [[8.71, 7.18, 1.35], [6.37, 2.17, 7.71], [0.67, 2.3, 3.34], [10.77, 4.95, 2.3], [1.2, 10.15, 6.5], [9.09, 7.79, 3.63], [3.72, 8.51, 0.37], [3.1, 9.68, 7.88], [11.29, 0.55, 7.04], [6.12, 1.25, 5.5], [7.98, 1.45, 11.49], [7.34, 9.58, 9.03]], "Ge": [[5.49, 8.92, 7.02], [0.59, 3.18, 0.73]], "O": [[3.88, 4.27, 10.18], [9.38, 7.28, 9.41], [5.03, 8.09, 0.29], [1.37, 2.59, 2.19], [10.71, 4.11, 1.23], [10.51, 9.29, 8.3], [8.35, 2.29, 10.48], [6.41, 1.11, 6.83], [6.78, 9.22, 10.22], [10.58, 11.29, 10.06], [9.67, 4.98, 3.1], [4.42, 10.03, 7.85], [0.42, 5.66, 2.53], [0.34, 9.68, 5.58], [11.3, 4.25, 6.68], [9.6, 3.1, 5.01], [6.38, 9.48, 2.92], [3.42, 9.52, 1.23], [8.29, 10.56, 9.06], [9.03, 0.75, 0.53], [1.93, 4.03, 0.09], [10.99, 6.84, 7.38], [6.68, 1.31, 0.37], [7.41, 4.31, 4.16], [5.27, 6.99, 2.94], [7.78, 7.53, 3.94], [6.37, 4.0, 10.05], [4.99, 7.52, 9.3], [4.31, 2.69, 0.66], [2.41, 9.57, 6.7], [5.17, 2.57, 8.27], [4.86, 5.14, 8.03], [1.04, 8.04, 3.56], [0.6, 6.1, 5.13], [9.22, 6.41, 0.34], [7.02, 8.99, 7.83], [2.8, 6.12, 3.49], [11.33, 2.08, 11.12], [0.88, 11.24, 7.25], [8.79, 4.75, 9.69], [7.04, 6.61, 10.45], [4.09, 10.35, 3.73], [2.72, 7.88, 11.16], [7.37, 7.49, 1.41], [9.55, 7.62, 2.33], [5.86, 9.26, 5.39], [2.7, 6.73, 8.65], [4.58, 0.39, 1.72], [4.62, 7.41, 6.82], [7.55, 2.82, 8.06], [2.49, 9.35, 9.06], [11.47, 11.41, 0.97], [0.62, 3.21, 4.35], [9.42, 5.63, 5.57], [6.19, 0.23, 4.58], [4.01, 5.25, 1.28], [0.01, 1.12, 3.43], [0.51, 7.64, 9.69], [0.01, 1.67, 6.35], [11.12, 10.12, 3.12], [4.84, 4.51, 3.68], [6.15, 2.53, 2.54], [9.99, 8.23, 4.55], [5.77, 2.52, 5.12], [2.05, 11.27, 2.53], [10.06, 0.27, 7.55]], "Si": [[6.62, 7.87, 2.82], [3.54, 4.06, 0.25], [8.6, 6.23, 10.35], [4.26, 6.62, 8.19], [0.44, 11.34, 2.5], [10.74, 7.75, 8.69], [10.93, 5.76, 6.21], [5.65, 10.26, 4.17], [9.85, 10.7, 8.75], [11.4, 8.98, 4.21], [11.11, 3.03, 5.64], [3.55, 10.76, 2.26], [2.11, 7.88, 9.66], [6.05, 3.47, 3.85], [4.23, 5.73, 2.83], [5.04, 3.96, 9.13], [10.56, 0.67, 11.4], [5.99, 7.83, 10.52], [7.81, 3.47, 9.55], [8.97, 4.5, 4.47], [5.43, 1.72, 1.33], [1.23, 6.44, 3.68]]}}, "density": {"method": "The volume that VASP's r²SCAN+rVV10 gave after the learned potential's quench.", "known_error": "It was 4% from the measured density (root mean square) in 45 oxide glasses and dense films.", "g_per_cm3": 2.13}, "thermal_conductivity": {"method": "Calculated by the harmonic theory of Allen and Feldman, in r²SCAN+rVV10 without spin, by our plane-wave PAW DFT code. That relaxed the cell's atoms again at its volume, to 0.003 eV/Å, and found its force constants by perturbation theory, at 500 eV and Γ. They were interpolated to 4×4×4 wavevectors, with the long-ranged forces of the Born charges. A mode's diffusivity sums its couplings to the others by the heat flux, and we gave that sum's delta function a Gaussian's standard deviation of 1.6 meV, which is four spacings of the lower half of the modes. The modes have Bose–Einstein statistics, and the structure is frozen at every temperature. Anharmonicity, the long free paths of sound waves, any electrons' heat and a film's interfaces are left out.", "known_error": "It usually reads low, and it failed its check on films. For about 55 bulk oxide glasses at room temperature, it gave a median 0.8 of the measured value, and 0.65 to 1.1 for eight in ten. About a quarter of those were measured as diffusivities, which we multiplied by our own heat capacities. For 19 oxide and nitride films the median was 0.8 too, but that range was 0.5 to 1.6, and it predicted the changes between one laboratory's films no better than assuming none. In–Zn and In–Ga–Zn oxides read 0.45 to 0.75, and no oxide of Hf or Zr could be checked. Other temperatures are nearly unchecked, and the cold values can be much lower still, as Si₃N₄'s was at 100 K.", "cautions": ["Some of these results are doubtful; see the notes after them."], "at_300_k_w_per_m_k": 0.713, "along_x_y_and_z_at_300_k_w_per_m_k": [0.795, 0.712, 0.634], "by_temperature_w_per_m_k": {"100 K": 0.375, "150 K": 0.502, "200 K": 0.593, "250 K": 0.661, "300 K": 0.713, "400 K": 0.789, "500 K": 0.84, "600 K": 0.874}, "notes_on_the_results": {"cautions": ["In this cell, some interpolated modes away from Γ are imaginary, and are left out."]}}, "dielectric_response": {"method": "Perturbation theory in r²SCAN+rVV10 by our DFT code, on a shifted 2×2×2 mesh, with the ions' part from the harmonic modes at Γ. One soft mode can dominate that part in a cell.", "known_error": "These weren't themselves checked against measurements. In 356 oxide cells both constants were a median 2% above those of a method in VASP, whose static constant erred by about 25% against measured oxides. That one was 1.6 to 1.8 times too high for five of nine films with much La or Zr, and only 0.4 to 0.6 of the four highest measured constants, those of Nb₂O₅, SrTa₂O₆, LaLuO₃ and a bismuth borate.", "electronic_dielectric_constant": 2.11, "static_dielectric_constant": 3.62, "mean_born_charges_e": {"B": 2.18, "Ge": 3.1, "O": -1.58, "Si": 3.26}}, "run_times": ["r²SCAN+rVV10 relaxation, perturbation theory with a field and Allen–Feldman sums in our DFT code (102 atoms): 436 s on 16 vCPUs (AMD EPYC)."]}